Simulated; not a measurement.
{"formula": "Pd4Cu3Zn", "space_group": "I4/mmm", "property": "electric field gradients and quadrupole couplings", "method": {"name": "r²SCAN", "program": "our DFT code", "known_error": "In our tests on 74 crystals, 83 quadrupole couplings of various elements lay typically 10% from the measured ones, and within 25% four times in five, though small ones can be far off."}, "notes": ["The gradients are for atoms at rest. Vzz is the tensor's principal value of largest size. A coupling is the size of eQVzz/h, for the isotope's tabulated quadrupole moment Q (Stone, IAEA, INDC(NDS)-0833, 2021). A site's number counts its element's sites in the structure's order.", "The gradient at Pd is what is left of large parts that cancel. In our repeats of gradients over 0.3 × 10²¹ V/m² that passed our other checks, our DFT code's and VASP's sizes differed by over a quarter at 3 of 36 sites of Pd and 12 of 55 of Pt."], "caution": "Some of these results are doubtful; see the notes after them.", "values": {"sites": {"Pd": {"Vzz_1e21_V_per_m2": 1.03, "asymmetry": 0.94, "isotope": "105Pd", "quadrupole_coupling_size_MHz": 16.4, "highest_NQR_line_MHz": 4.37}, "Cu1": {"Vzz_1e21_V_per_m2": -0.54, "asymmetry": 0.0, "Vzz_axis": "along c", "isotope": "63Cu", "quadrupole_coupling_size_MHz": 2.87, "highest_NQR_line_MHz": 1.44}, "Cu2": {"Vzz_1e21_V_per_m2": 0.21, "asymmetry": 0.0, "Vzz_axis": "along c", "isotope": "63Cu", "quadrupole_coupling_size_MHz": 1.09, "highest_NQR_line_MHz": 0.546}, "Zn": {"Vzz_1e21_V_per_m2": 0.0}}}, "structure": {"cell": {"a": 4.228, "c": 11.958}, "sites": [["Pd", "8g", 0, 0.5, 0.1251], ["Cu", "2a", 0, 0, 0], ["Cu", "4e", 0, 0, 0.2486], ["Zn", "2b", 0, 0, 0.5]], "relaxed_in": "r²SCAN", "starting_structure": "a calculated one from the Alexandria database"}, "ground_state": {"method": "r²SCAN", "program": "our DFT code", "energy_above_hull_meV_per_atom": 0, "magnetic_order": "none"}, "notes_on_the_results": {"notes": ["At Cu2, a coarser mesh of k-points changes the gradient by 8%.", "By Löwdin's projections, Cu1's d orbitals hold 9.79 electrons, and dxy + dx²−y² − (dxz + dyz)/2 − dz² is 0.00, with z along the axis of Vzz; Cu2's d orbitals hold 9.78 electrons, and dxy + dx²−y² − (dxz + dyz)/2 − dz² is 0.00, with z along the axis of Vzz. These counts move charge from anions to cations, so they compare only between sites with like neighbours, and to about 0.03 electron. A positive imbalance makes Vzz more positive, but uneven p orbitals, which aren't counted, often outweigh it.", "At Zn, Vzz is under 0.005 in size, and is counted as zero.", "At Pd, a coarser mesh of k-points may change the gradient by up to a quarter, or by 0.04 × 10²¹ V/m² where it is small.", "Where the asymmetry is near 1, Vzz's sign and axis say little."]}, "run_times": {"this_property": ["Our DFT code, r²SCAN single point with electric field gradients (8 atoms, 4,000 k-points): 21 s on 16 vCPUs (AMD EPYC).", "Our DFT code, r²SCAN single point with electric field gradients (8 atoms, 1,728 k-points): 41 s on 4 vCPUs (AMD EPYC).", "Our DFT code, r²SCAN single point (8 atoms, 864 k-points): 33 s on 4 vCPUs (AMD EPYC).", "Together these used 11 vCPU-minutes."]}}